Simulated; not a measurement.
{"formula": "VO(SeO4)", "space_group": "C2/c", "property": "phonon spectrum", "method": {"name": "harmonic phonons by finite displacements in r²SCAN", "program": "Our DFT code for the forces and phonopy 4.13 for the dynamical matrices, with our own scripts for the force constants, their interpolation and the sums", "known_error": "In our tests of r²SCAN, 11 of 136 crystals with a measured structure had an imaginary mode, and in 7 crystals whose lowest mode was at 20i to 73i cm⁻¹, VASP's lay within 9 cm⁻¹ of it. Those tests had phonopy's usual interpolation, and not this one, which hasn't been tested against measurement. It's least sure for the softest sound waves, which it can make too stiff or too soft, above all in layers, chains or molecules."}, "notes": ["The force constants are from frozen waves at 6 distinct wavevectors, on a superlattice that is at least 10 Å across.", "The LO–TO splitting is from Born charges and ε∞ found by perturbation theory in our DFT code with PBEsol+U, on the crystal as relaxed in PBEsol+U, with a U of 2.4 eV on V, so the longitudinal modes and the highest frequency are less sure than the rest.", "The zone's boundary is listed only where a wave doubles the cell.", "A negative frequency is an imaginary one.", "Wavevectors q are in the reciprocal axes of the conventional cell.", "The remaining notes are on the crystal's structure and ground state.", "r²SCAN can choose the wrong magnetic order, or give one to a crystal that really has none."], "caution": "Some of these results are doubtful; see the notes after them.", "structure": {"cell": {"a": 7.436, "b": 7.559, "c": 7.055, "beta": 118.76}, "sites": [["V", "4a", 0, 0, 0], ["Se", "4e", 0, 0.3802, 0.25], ["O", "4e", 0, 0.9546, 0.25], ["O", "8f", 0.0149, 0.2602, 0.4523], ["O", "8f", 0.1955, 0.4832, 0.8413]], "relaxed_in": "r²SCAN", "starting_structure": "a calculated one from the Alexandria database"}, "values": {"has_imaginary_modes": true, "most_imaginary_frequency_cm-1": -441, "most_imaginary_at": "Γ", "highest_frequency_cm-1": 960, "optical_frequencies_at_gamma_cm-1": [-441, 74, 116, 117, 151, 162, 194, 204, 210, 214, 236, 253, 262, 291, 294, 300, 315, 326, 342, 352, 355, 370, 382, 430, 431, 468, 472, 490, 513, 557, 747, 805, 819, 821, 833, 839, 870, 887, 948], "frequencies_at_zone_boundary_cm-1": {"q = (1/2, 1/2, 0)": [-441, 57, 62, 78, 113, 130, 138, 143, 153, 191, 192, 209, 227, 240, 246, 251, 267, 293, 313, 317, 330, 346, 357, 358, 379, 404, 434, 444, 447, 489, 495, 523, 563, 773, 807, 821, 823, 835, 868, 879, 921, 952], "q = (1, 0, 0)": [-438, 82, 105, 116, 124, 126, 126, 143, 159, 172, 198, 202, 210, 224, 229, 256, 278, 292, 307, 318, 321, 351, 354, 360, 366, 387, 430, 450, 469, 469, 494, 532, 558, 745, 816, 819, 825, 838, 870, 871, 930, 946], "q = (1/2, 1/2, 1/2)": [51, 84, 94, 114, 136, 140, 157, 165, 190, 201, 214, 220, 224, 238, 265, 270, 295, 313, 328, 331, 341, 342, 356, 365, 417, 418, 425, 435, 469, 480, 510, 516, 659, 715, 810, 817, 829, 835, 870, 875, 923, 958], "q = (0, 0, 1/2)": [78, 78, 101, 101, 119, 119, 141, 141, 182, 182, 227, 227, 239, 239, 266, 266, 309, 309, 330, 330, 341, 341, 371, 371, 420, 420, 437, 437, 467, 467, 508, 508, 716, 716, 816, 816, 831, 831, 877, 877, 942, 942], "q = (1, 0, 1/2)": [84, 84, 133, 133, 150, 150, 167, 167, 179, 179, 214, 214, 219, 219, 277, 277, 286, 286, 314, 314, 341, 341, 384, 384, 423, 423, 433, 433, 455, 455, 519, 519, 661, 661, 824, 824, 829, 829, 868, 868, 944, 944]}, "dispersion_cm-1": {"(ζ, 0, 0)": {"ζ = 0": [-441, 0, 0, 0, 74, 116, 117, 151, 162, 194, 204, 212, 214, 236, 253, 291, 294, 300, 315, 326, 336, 342, 355, 356, 370, 430, 431, 454, 471, 472, 490, 513, 557, 747, 817, 819, 833, 839, 870, 887, 921, 948], "ζ = 1/2*": [-436, 40, 85, 92, 113, 123, 131, 154, 173, 175, 207, 213, 219, 233, 249, 254, 266, 302, 315, 319, 325, 345, 357, 374, 384, 385, 429, 442, 465, 469, 496, 532, 561, 771, 810, 821, 823, 839, 869, 877, 928, 945], "ζ = 1": [-438, 82, 105, 116, 124, 126, 126, 143, 159, 172, 198, 202, 210, 224, 229, 256, 278, 292, 307, 318, 321, 351, 354, 360, 366, 387, 430, 450, 469, 469, 494, 532, 558, 745, 816, 819, 825, 838, 870, 871, 930, 946]}, "(0, ζ, 0)": {"ζ = 0": [-441, 0, 0, 0, 74, 117, 122, 151, 162, 194, 204, 210, 222, 253, 256, 262, 291, 294, 301, 315, 326, 342, 352, 370, 382, 391, 430, 468, 471, 472, 490, 514, 563, 747, 805, 821, 833, 839, 869, 887, 920, 948], "ζ = 1/2*": [-433, 64, 69, 80, 89, 125, 144, 157, 157, 168, 188, 211, 224, 241, 242, 262, 286, 291, 302, 321, 330, 344, 357, 368, 370, 387, 432, 438, 463, 489, 495, 523, 564, 746, 816, 823, 824, 835, 868, 890, 922, 945], "ζ = 1": [-438, 82, 105, 116, 124, 126, 126, 143, 159, 172, 198, 202, 210, 224, 229, 256, 278, 292, 307, 318, 321, 351, 354, 360, 366, 387, 430, 450, 469, 469, 494, 532, 558, 745, 816, 819, 825, 838, 870, 871, 930, 946]}, "(0, 0, ζ)": {"ζ = 0": [0, 0, 0, 74, 98, 116, 117, 162, 192, 194, 204, 214, 222, 236, 253, 291, 294, 300, 309, 315, 342, 351, 355, 370, 376, 430, 431, 464, 472, 490, 513, 557, 644, 747, 806, 819, 833, 839, 870, 887, 913, 948], "ζ = 1/4*": [50, 54, 82, 88, 108, 132, 140, 146, 174, 197, 209, 225, 232, 241, 249, 289, 298, 302, 314, 332, 339, 349, 354, 371, 375, 432, 432, 462, 466, 497, 513, 520, 669, 741, 809, 820, 831, 836, 873, 882, 924, 950], "ζ = 1/2": [78, 78, 101, 101, 119, 119, 141, 141, 182, 182, 227, 227, 239, 239, 266, 266, 309, 309, 330, 330, 341, 341, 371, 371, 420, 420, 437, 437, 467, 467, 508, 508, 716, 716, 816, 816, 831, 831, 877, 877, 942, 942]}}, "density_of_states": {"bin_width_cm-1": 50, "percent_of_modes": [1, 6, 9, 8, 9, 7, 11, 8, 6, 7, 5, 1, 0, 0, 1, 1, 10, 5, 3, 2], "percent_imaginary": 1.2}, "mean_frequency_cm-1": null, "zero_point_energy_meV_per_atom": null, "vibrational_entropy_J_per_K_mol_atoms": null, "isochoric_heat_capacity_J_per_K_mol_atoms": null}, "ground_state": {"method": "r²SCAN", "program": "our DFT code", "energy_above_hull_meV_per_atom": 124, "magnetic_order": "antiferromagnetic"}, "notes_on_the_results": {"notes": ["For the interpolation, each force constant, apart from the dipoles' part, which is summed by Ewald's method, is shared among its pair's periodic images, with weights that fall as the seventh power of their distance, and the shares are then adjusted to meet Born and Huang's conditions of rotational invariance and zero stress. That leaves the modes at the superlattice's own wavevectors as they were calculated.", "There are imaginary modes at 3 of the 6 wavevectors that were calculated. The lowest calculated mode is 441i cm⁻¹ at Γ. It has 54% of its kinetic energy on V and 45% on O, and moves the atoms mostly along c. O moves furthest. So the crystal, as calculated, would distort at 0 K.", "The optical frequencies at Γ are without the shift of the longitudinal modes, which takes none above the highest.", "The sums over the modes don't count as values, since they need every mode to be real. With every imaginary mode, which is 1.2% of all, taken as a real one of the same size, the sums over the zone give a mean frequency of 411 cm⁻¹, a zero-point energy of 76.5 meV per atom, and at 298 K an entropy of 18.0 and a heat capacity of 17.9 J/(K·mol of atoms). The lowest gap in the spectrum runs from 782 to 805 cm⁻¹.", "The forces are those of its calculated antiferromagnetic order at 0 K.", "The dispersion's lines are in the reciprocal axes of the conventional cell, and run from Γ up to the wave that doubles the primitive cell. A point with * is interpolated, which is least sure for the lowest branches, and can make a real mode imaginary, or an imaginary one real. At ζ = 0 the longitudinal modes have their shift for that direction.", "The remaining notes are on the crystal's structure and ground state.", "Another structure of this formula, one built by analogy with a form of VSO₅, in space group Pnma, lies 27 meV per atom below the crystal.", "Without a U, the gap in r²SCAN of a compound with moments on an open d shell can be several times too narrow."]}, "run_times": {"this_property": ["Our DFT code, r²SCAN single point, 107 runs (spin-polarised): from 64 s (28 atoms, 180 k-points) to 6.6 min (56 atoms, 90 k-points) on 16 vCPUs (Intel Xeon), summing to 5.4 h.", "Our DFT code, PBEsol+U single point, 2 runs (28 atoms, 36 k-points, spin-polarised): 34 to 38 s each on 4 vCPUs (Intel Xeon).", "Our DFT code, PBEsol+U single point (28 atoms, 120 k-points, spin-polarised): 43 s on 16 vCPUs (Intel Xeon).", "Our DFT code, PBEsol+U search for the lowest filling of the orbitals (28 atoms, 8 k-points, spin-polarised, light settings): 1.9 min on 4 vCPUs (Intel Xeon).", "Our DFT code, PBEsol+U relaxation (28 atoms, 36 k-points, spin-polarised, 6 steps): 16 s on 16 vCPUs (Intel Xeon).", "Our DFT code, PBEsol+U single point with band energies, 3 runs (28 atoms, 120 k-points, spin-polarised): from 27 s (bands at 24 k-points) to 89 s (bands at 75 k-points) on 16 vCPUs (Intel Xeon), summing to 2.4 min.", "Our DFT code, PBEsol+U DFPT permittivity and Born charges with their ground state (28 atoms, 72 k-points, further k-points of its own for the field's response, spin-polarised): 2.3 min on 16 vCPUs (Intel Xeon).", "phonopy, phonon spectrum and thermal properties from given force constants (14 atoms): 6 s on 4 vCPUs (AMD EPYC).", "phonopy, phonon spectrum and thermal properties from given force constants (14 atoms): 52 s on 1 vCPU (Intel Xeon).", "phonopy, phonon density of states from given force constants (14 atoms): 18 s on 1 vCPU (Intel Xeon).", "phonopy, phonon dispersion from given force constants (14 atoms): 1 s on 1 vCPU (Intel Xeon).", "Together these used 88 vCPU-hours."]}}